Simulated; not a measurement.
{"formula": "Tl3Zn2NiF9", "space_group": "P-3m1", "property": "Bader charges", "method": {"name": "r²SCAN+U (U = 2.4 eV on Ni), with Bader's analysis of the density", "program": "our DFT code", "known_error": "In our tests on over 100 crystals, our DFT code's and VASP's mean charges of an element differed by 0.01 e in the median, and by about 0.3 e at most, in perchlorates, where our DFT code's match a calculation with all the electrons."}, "notes": ["A Bader charge is not an oxidation state: in a salt it's usually smaller, and in an alloy it also counts how the atoms share the space.", "Our own script averages the atoms' charges, and gives any maximum of the density on a bond between two like atoms of a non-metal or metalloid to those atoms.", "The values leave out spin–orbit coupling.", "The remaining notes are on the crystal's structure and ground state.", "In our tests on five chlorides and bromides, the gap in r²SCAN with a U was up to 1.5 eV too narrow. We have tested no fluoride, whose gap may be several eV too narrow.", "r²SCAN+U can choose the wrong magnetic order, or give one to a crystal that really has none."], "structure": {"cell": {"a": 5.813, "c": 7.12}, "sites": [["Tl", "1a", 0, 0, 0], ["Tl", "2d", "1/3", "2/3", 0.334], ["Zn", "2d", "1/3", "2/3", 0.8325], ["Ni", "1b", 0, 0, 0.5], ["F", "3e", 0.5, 0, 0], ["F", "6i", 0.1659, 0.8341, 0.6655]], "relaxed_in": "r²SCAN+U (U = 2.4 eV on Ni)", "starting_structure": "a calculated one from the Alexandria database"}, "values": {"mean_charges_e": {"Tl": 0.89, "Zn": 1.52, "Ni": 1.5, "F": -0.8}, "mean_basin_volumes_Å3": {"Tl": 23.7, "Zn": 8.6, "Ni": 8.8, "F": 12.4}}, "ground_state": {"method": "r²SCAN+U", "program": "our DFT code", "energy_above_hull_meV_per_atom": 1, "magnetic_order": "antiferromagnetic"}, "run_times": {"this_property": ["Our DFT code, r²SCAN+U single point with Bader charges (30 atoms, 144 k-points, spin-polarised): 53 s on 16 vCPUs (AMD EPYC)."]}}